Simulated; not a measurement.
{"formula": "La2RhPt4Sn3", "space_group": "P-4m2", "property": "electric field gradients and quadrupole couplings", "method": {"name": "r²SCAN", "program": "dft", "known_error": "These runs use's own PAW data, which differ from the ground state's."}, "notes": ["The gradients are for atoms at rest. Vzz is the tensor's principal value of largest size. A coupling is the size of eQVzz/h, for the isotope's tabulated quadrupole moment Q (Stone, IAEA, INDC(NDS)-0833, 2021). A site's number counts its element's sites in the structure's order.", "Spin–orbit coupling is left out, which can move the gradients at and beside Pt and Sn. In our tests it moved some heavy elements' by next to nothing, and Bi's in Bi₂Se₃ by over half."], "caution": "Some of these results are doubtful; see the notes after them.", "values": {"sites": {"La": {"Vzz_1e21_V_per_m2": 7.95, "asymmetry": 0.36, "isotope": "139La", "quadrupole_coupling_size_MHz": 39.6, "highest_NQR_line_MHz": 8.38}, "Rh": {"Vzz_1e21_V_per_m2": -4.47, "asymmetry": 0.0}, "Pt1": {"Vzz_1e21_V_per_m2": -4.93, "asymmetry": 0.0, "Vzz_axis": "along c"}, "Pt2": {"Vzz_1e21_V_per_m2": -2.04, "asymmetry": 0.0, "Vzz_axis": "along c"}, "Pt3": {"Vzz_1e21_V_per_m2": -19.5, "asymmetry": 0.29, "Vzz_axis": "along c (towards a neighbouring Sn)"}, "Sn1": {"Vzz_1e21_V_per_m2": -8.11, "asymmetry": 0.0}, "Sn2": {"Vzz_1e21_V_per_m2": -9.27, "asymmetry": 0.14}}}, "structure": {"cell": {"a": 4.181, "c": 12.309}, "sites": [["La", "2g", 0, 0.5, 0.2257], ["Rh", "1a", 0, 0, 0], ["Pt", "1c", 0.5, 0.5, 0.5], ["Pt", "1d", 0, 0, 0.5], ["Pt", "2g", 0, 0.5, 0.8458], ["Sn", "1b", 0.5, 0.5, 0], ["Sn", "2g", 0, 0.5, 0.6329]], "relaxed_in": "r²SCAN", "starting_structure": "a calculated one from the Alexandria database"}, "ground_state": {"method": "r²SCAN", "program": "dft", "energy_above_hull_meV_per_atom": 112, "magnetic_order": "none"}, "notes_on_the_results": {"notes": ["By Löwdin's projections in the DFT code, Pt1's d orbitals hold 9.05 electrons, and dxy + dx²−y² − (dxz + dyz)/2 − dz² is −0.02, with z along the axis of Vzz; Pt2's d orbitals hold 9.05 electrons, and dxy + dx²−y² − (dxz + dyz)/2 − dz² is −0.03, with z along the axis of Vzz; Pt3's d orbitals hold 9.02 electrons, and dxy + dx²−y² − (dxz + dyz)/2 − dz² is +0.03, with z along the axis of Vzz. These counts move charge from anions to cations, so they compare only between sites with like neighbours, and to about 0.03 electron. A positive imbalance makes Vzz more positive, but uneven p orbitals, which aren't counted, often outweigh it.", "The gradient at Pt1, Pt2 and Pt3 is what is left of large parts that cancel.", "At La, Rh, Sn1 and Sn2, a coarser mesh of k-points may change the gradient by up to a quarter, or by 0.04 × 10²¹ V/m² where it is small.", "We haven't compared a gradient at Pt1, Pt2 and Pt3 with measurement, so the known error doesn't cover it."]}, "run_times": {"this_property": ["r²SCAN single point with electric field gradients (10 atoms, 1,960 k-points): 1.8 min on 4 vCPUs (Intel Xeon).", "r²SCAN single point with electric field gradients on a coarser k-mesh as a check (10 atoms, 864 k-points): 2.3 min on 4 vCPUs (Intel Xeon).", "r²SCAN single point (10 atoms, 392 k-points): 48 s on 4 vCPUs (Intel Xeon).", "Together these used 20 vCPU-minutes."]}}